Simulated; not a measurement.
{"formula": "Mg5CdO6", "space_group": "C2/m", "property": "pair of antisites", "of": {"defect": "Cd and Mg on each other's sites", "charge": 0}, "method": {"name": "r²SCAN supercell, relaxed in a fixed cell", "program": "dft", "known_error": "It wasn't checked against measurement; in our tests larger cells changed it by up to 0.52 eV, and may change it by more where the two atoms aren't neighbours or leave their sites."}, "notes": ["Two nearby atoms of unlike elements, from among Cd and Mg, were exchanged in a supercell of 96 atoms that repeats every 10.6 Å, and all atoms were relaxed in the fixed cell.", "Only the neutral defect was calculated, though in a crystal with a gap a charged one may cost less.", "An element's sites are numbered in the order in which the structure lists them.", "The remaining notes are on the crystal's structure and ground state.", "The gap in r²SCAN is typically 20 to 30% too narrow, by our tests."], "structure": {"cell": {"a": 5.284, "b": 9.145, "c": 5.275, "beta": 109.63}, "sites": [["Mg", "2a", 0, 0, 0], ["Mg", "4g", 0, 0.3331, 0], ["Mg", "4h", 0, 0.1675, 0.5], ["Cd", "2d", 0, 0.5, 0.5], ["O", "4i", 0.2371, 0, 0.7657], ["O", "8j", 0.2373, 0.1761, 0.2434]], "relaxed_in": "r²SCAN", "starting_structure": "a calculated one from the Alexandria database"}, "values": {"energy_to_exchange_two_nearby_atoms_eV": 0.01}, "ground_state": {"method": "r²SCAN", "program": "dft", "energy_above_hull_meV_per_atom": 55, "magnetic_order": "none"}, "notes_on_the_results": {"notes": ["The cheapest pair is Cd–Mg3 (3.04 Å), whose exchange takes 0.01 eV.", "The mean distance to the atoms that were nearest to each site goes from 2.26 to 2.15 Å with Mg on Cd's site (6 O) and from 2.14 to 2.27 Å with Cd on Mg3's site (6 O).", "The crystal's gap in r²SCAN is 3.66 eV, and the swap leaves no level deep in it, and no free electrons or holes.", "A learned potential (PET-OMat) gave DFT its first guesses, and found no other low minimum by pushing the atoms around this pair, leaving aside any in which it goes back. Also relaxed: Cd–Mg3 (3.05 Å), at the same energy; Cd–Mg2 (3.05 Å), 0.17 eV higher; Cd–Mg1 (3.04 Å), 0.21 eV higher."]}, "run_times": {"this_property": ["The learned potential PET-OMat, relaxations of a supercell with an antisite pair (96 atoms, 4 defect positions): 48 s on 16 vCPUs (AMD EPYC).", "r²SCAN relaxation in a fixed cell, 5 runs (96 atoms, 6 k-points, 4 steps): 19 to 34 s each on 16 vCPUs (Intel Xeon), summing to 2.1 min.", "r²SCAN single point, 10 runs (96 atoms): from 25 s (6 k-points, spin-polarised) to 66 s (3×3×3 k-mesh) on 16 vCPUs, summing to 6.7 min.", "r²SCAN single point, 2 runs (12 atoms): 4 s (48 k-points) and 9 s (6×6×6 k-mesh) on 4 vCPUs (Intel Xeon).", "Together these used 2.6 vCPU-hours.", "Its runs, timed or not, include those on the perfect crystal."]}}